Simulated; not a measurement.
{"property": "core-level binding energies and their shifts (XPS)", "surface": "amorphous SiO₂ with 4.1 Si–CH₃ per nm²", "species": "SiPh(OMe)3 (trimethoxy(phenyl)silane), adsorbed whole. No atom of it is within bonding distance of the surface, and it has no ordinary hydrogen bond.", "structure_from": "r²SCAN+rVV10 in our DFT code relaxed it, after a search with a learned potential. It's the lowest structure found in which the adsorbate stays whole, and its reactions, which may lead lower, weren't searched for. In that functional it lies at -0.86 eV from the clean slab and the free adsorbate.", "series": ["Core levels after adsorption of SiPh(OMe)3 on the metals, nitrides and oxides that meet in selective deposition, changing the surface", "Core levels after adsorption of SiPh(OMe)3 on amorphous SiO₂, changing how the surface is ended"], "slab": "The slab was cut from a glass that the learned potential PET-MAD-S 1.6 quenched from the melt, and that r²SCAN+rVV10 relaxed to zero stress. Its lower part is held, and the cut bonds there are capped with H or OH. That potential chose which silanols to condense, and annealed the top, and r²SCAN+rVV10 then chose among several forms. CH₃ took the place of every silanol's OH, and one Si bears two. Here its cell has 57 O, 30 Si, 38 H and 15 C in all, on 1.45 nm², which makes 0.69 of the added species per nm². This is one patch of 1.5 nm² of one glass, whose sites differ from each other and from other patches'. It has strained small rings, and hollows about 5 Å deep. Its CH₃ are crowded, so taking one off can also release strain.", "definition": "A binding energy is the energy that takes one electron out of that atom's core shell, with the other electrons relaxed and the nuclei held, as in the main line of an X-ray photoelectron spectrum (XPS). It counts from the clean face's vacuum level, with the substrate's own lines held where they are on the clean face, as spectra are aligned in practice. A measured spectrum counts from the sample's Fermi level, and so lies several eV lower, so it's the distances between the lines here, the substrate's included, that compare with one. A shift is this line less the other, so that a positive one is a higher binding energy. Its initial-state part is the change in the depth of the shell's Kohn–Sham level without a hole, and its final-state part is the rest, which is negative where the hole is better screened. Satellites, multiplets and vibrations are left out.", "method": "Plane-wave PAW DFT in VASP 6.6.1, in r²SCAN, HSE06 and PBEsol, all on that one structure, with a cutoff of 450 eV, real-space projectors, Gaussian smearing of 0.05 eV, the Γ point, and the Coulomb kernel cut off across the vacuum. The PAW files are O, Si_GW, H and C. Each energy is the difference of two self-consistent total energies, with and without the hole (ΔSCF). The hole is spherical and has no spin, and the rest of the core is frozen. The runs have no spin. The electron leaves the slab. Our own classical correction turns the thin slab, with a hole in every cell, into a thick solid with one hole. It treats the hole as a charge in a layered dielectric (after Komsa and Pasquarello, Phys. Rev. Lett. 110, 095505, 2013), whose permittivity is the slab's own answer to a field in r²SCAN. With a hole the bands' fillings are held, with few or no empty bands, so VASP's warnings of too few bands and of their order are expected. The energy is minimised until a step gains under 3 meV, or for at most 16 steps (twice, if those still gain over 30), in PBEsol from the ground state's orbitals, and then in each other functional from the last one's. That aims at the state which grows out of the ground state, though where the hole pulls an empty level down, electrons can drift into it. Charges are Bader's, from critic2, and count the hole's own. They're only a rough guide to a shift, since a hole makes its atom's basin swell, and the border between two atoms of one element moves easily. So a species' gain of Bader electrons overstates what the hole draws from the slab, most of all where its atom is bonded to the surface. A bond here is a distance within about 0.4 Å of the sum of two covalent radii.", "scale": "The calculation gives only differences, so each functional is made to match one measured line of each element, which no shift depends on: Si 2p3/2 at 107.1 eV in SiH4 gas (our estimate from the 107.3 eV that Ozaki et al., 2016 give for Si 2p, which we take for the doublet's centre); O 1s at 539.9 eV in H2O gas (as given by Ozaki et al., 2016); C 1s at 290.84 eV in CH4 gas (as given by Wang and Chong, 2025).", "known_errors": "Our lab check was on OH, water and small molecules on oxides, half of them on TiO₂. r²SCAN missed 14 measured shifts between two lines of one element in one sample by 0.30 eV on average, or 11% of their mean size (HSE06 by 0.31 eV and PBEsol by 0.29 eV), and by 1.1 at most, and had the right sign in 14 of the 14 of 0.2 eV or more. It missed 4 distances between lines of unlike elements by 0.34 eV on average, or 0.16% (HSE06 by 0.26 eV and PBEsol by 0.53 eV), and by 0.5 at most. That met our own marks. It had no case like this one, with such a species on this sort of substrate, so these values' errors may be larger. On the molecules by which we chose the PAW files, r²SCAN's shifts differed on average from those of all-electron PySCF, whose whole core relaxes, by 0.18 eV for Si (7%; 6 molecules; 0.11 eV in the final-state part alone), 0.03 eV for O (2%; 8 molecules; 0.05 eV in the final-state part alone) and 0.05 eV for C (1%; 10 molecules; 0.03 eV in the final-state part alone). In tests on a few insulators and semiconductors, a line moved by 0.03 eV on average and 0.16 at most with the holes twice as far apart, at the same coverage (21 holes, in PBEsol); by 0.03 eV on average and 0.10 at most with a thicker slab (9 holes, in PBEsol); by 0.01 eV on average and 0.08 at most with a finer k-mesh (15 holes, in PBEsol); by 0.03 eV on average and 0.13 at most with a cutoff of 600 eV and exact projectors (9 holes, in r²SCAN). Between our thin slabs of one compound, the distance of the substrate's own lines from each other varies by up to about 0.4 eV (0.7 in SrTiO₃). No shift of a surface species from a free molecule was checked against measurements, and such a one also has the error of the face's vacuum level. The lines are for this coverage, and include the field of the species in the other cells. In three PBEsol tests outside metals, a quarter of the coverage moved a line by 0.14 to 0.37 eV, or 14 to 27% of the species' change to the vacuum level. A line also depends on its structure: bonds 0.02 Å shorter moved one molecule's Hf 4f by 0.22 eV.", "substrate": {"about": "Its own lines are of a hole on one atom near the clean slab's middle, which is only 5 Å under its outermost atoms, moved by their initial-state shifts to the mean of that element's atoms there.", "binding_energy_eV": {"Si 2p3/2": {"r²SCAN": 108.09, "HSE06": 108.1, "PBEsol": 107.83}, "O 1s": {"r²SCAN": 537.34, "HSE06": 537.28, "PBEsol": 537.31}}, "standard_deviation_of_those_atoms'_levels_in_r²SCAN_eV": {"Si": 0.22, "O": 0.18}, "electronic_permittivity_in_the_slab's_middle_in_r²SCAN": 2.3, "change_of_the_vacuum_level_from_the_clean_face's_in_r²SCAN_eV": -0.03}, "lines": [{"line": "Si 2p3/2", "atom": "Si1", "which_is": "Si in SiPh(OMe)3 (which has no bond to the surface), bonded to 3 O and C", "atoms_like_it_with_itself": 1, "bond_lengths_ang": {"O": [1.63, 1.63, 1.64], "C": [1.85]}, "height_over_the_clean_face's_outermost_heavy_atom_ang": 1.4, "binding_energy_eV": {"r²SCAN": 106.43, "HSE06": 106.48, "PBEsol": 106.29}, "shifts": [{"from": "the substrate's own line", "eV": {"r²SCAN": -1.66, "HSE06": -1.62, "PBEsol": -1.54}, "initial-state_part_in_r²SCAN_eV": -1.5, "final-state_part_in_r²SCAN_eV": -0.16}, {"from": "free SiPh(OMe)3's Si bonded to 3 O and C", "eV": {"r²SCAN": -0.68, "HSE06": -0.69, "PBEsol": -0.73}, "initial-state_part_in_r²SCAN_eV": -0.06, "final-state_part_in_r²SCAN_eV": -0.62}], "in_r²SCAN": {"bader_charge_without_and_with_the_hole_e": [3.1, 2.98], "species'_gain_of_bader_electrons_with_the_hole": 0.05, "correction_for_the_hole's_images_already_included_eV": 2.5}}, {"line": "O 1s", "atom": "O2", "which_is": "O in SiPh(OMe)3 (which has no bond to the surface), bonded to C and Si", "atoms_like_it_with_itself": 3, "bond_lengths_ang": {"C": [1.43], "Si": [1.63]}, "height_over_the_clean_face's_outermost_heavy_atom_ang": 0.6, "binding_energy_eV": {"r²SCAN": 537.02, "HSE06": 536.99, "PBEsol": 537.08}, "shifts": [{"from": "the substrate's own line", "eV": {"r²SCAN": -0.32, "HSE06": -0.29, "PBEsol": -0.22}, "initial-state_part_in_r²SCAN_eV": -0.46, "final-state_part_in_r²SCAN_eV": 0.14}, {"from": "free SiPh(OMe)3's O bonded to C and Si", "eV": {"r²SCAN": -0.77, "HSE06": -0.78, "PBEsol": -0.81}, "initial-state_part_in_r²SCAN_eV": -0.07, "final-state_part_in_r²SCAN_eV": -0.7}], "in_r²SCAN": {"bader_charge_without_and_with_the_hole_e": [-1.38, -0.77], "species'_gain_of_bader_electrons_with_the_hole": 0.05, "range_of_the_like_atoms'_initial-state_shifts_from_this_one_eV": [-0.03, 0.08], "correction_for_the_hole's_images_already_included_eV": 2.47}}, {"line": "C 1s", "atom": "C3", "which_is": "C in SiPh(OMe)3 (which has no bond to the surface), bonded to 2 C and Si", "atoms_like_it_with_itself": 1, "bond_lengths_ang": {"C": [1.4, 1.4], "Si": [1.85]}, "height_over_the_clean_face's_outermost_heavy_atom_ang": 0.2, "binding_energy_eV": {"r²SCAN": 288.71, "HSE06": 288.78, "PBEsol": 288.84}, "shifts": [{"from": "free SiPh(OMe)3's C bonded to 2 C and Si", "eV": {"r²SCAN": -0.9, "HSE06": -0.91, "PBEsol": -0.94}, "initial-state_part_in_r²SCAN_eV": -0.12, "final-state_part_in_r²SCAN_eV": -0.78}], "in_r²SCAN": {"bader_charge_without_and_with_the_hole_e": [-0.66, -1.5], "species'_gain_of_bader_electrons_with_the_hole": 0.06, "correction_for_the_hole's_images_already_included_eV": 2.37}}, {"line": "C 1s", "atom": "C4", "which_is": "C in SiPh(OMe)3 (which has no bond to the surface), bonded to 3 H and O", "atoms_like_it_with_itself": 3, "bond_lengths_ang": {"H": [1.09, 1.09, 1.1], "O": [1.42]}, "height_over_the_clean_face's_outermost_heavy_atom_ang": 3.1, "binding_energy_eV": {"r²SCAN": 291.48, "HSE06": 291.5, "PBEsol": 291.39}, "shifts": [{"from": "free SiPh(OMe)3's C bonded to 3 H and O", "eV": {"r²SCAN": -0.65, "HSE06": -0.65, "PBEsol": -0.69}, "initial-state_part_in_r²SCAN_eV": -0.06, "final-state_part_in_r²SCAN_eV": -0.59}], "in_r²SCAN": {"bader_charge_without_and_with_the_hole_e": [0.54, -0.56], "species'_gain_of_bader_electrons_with_the_hole": 0.04, "range_of_the_like_atoms'_initial-state_shifts_from_this_one_eV": [-0.16, 0.12], "correction_for_the_hole's_images_already_included_eV": 2.66}}, {"line": "C 1s", "atom": "C5", "which_is": "C in SiPh(OMe)3 (which has no bond to the surface), bonded to H and 2 C", "atoms_like_it_with_itself": 5, "bond_lengths_ang": {"H": [1.08], "C": [1.39, 1.39]}, "height_over_the_clean_face's_outermost_heavy_atom_ang": -1.6, "binding_energy_eV": {"r²SCAN": 289.11, "HSE06": 289.16, "PBEsol": 289.14}, "shifts": [{"from": "free SiPh(OMe)3's C bonded to H and 2 C (the mean of 5 such atoms, at 290.14 eV in r²SCAN, which lie from 290.06 to 290.19)", "eV": {"r²SCAN": -1.03, "HSE06": -1.04, "PBEsol": -1.08}, "initial-state_part_in_r²SCAN_eV": -0.19, "final-state_part_in_r²SCAN_eV": -0.84}], "in_r²SCAN": {"bader_charge_without_and_with_the_hole_e": [-0.11, -1.24], "species'_gain_of_bader_electrons_with_the_hole": 0.06, "range_of_the_like_atoms'_initial-state_shifts_from_this_one_eV": [-0.09, 0.14], "correction_for_the_hole's_images_already_included_eV": 2.3}}], "agreement_of_the_functionals": {"shifts_whose_sign_they_agree_on": 7, "shifts_whose_sign_they_disagree_on": 0, "their_mean_span": "0.06 eV, or 7% of the shifts' mean size"}, "clean_face's_top_atoms'_binding_energies_in_r²SCAN_eV": ["C bonded to 3 H and Si, 0.7 Å deep: 289.31", "Si bonded to 3 O and C, 1.6 Å deep: 107.43", "O bonded to 2 Si, 1.6 Å deep: 537.11", "Si bonded to 2 O and 2 C, 1.8 Å deep: 106.66", "Si bonded to 4 O, 2.1 Å deep: 108.08"], "structure": {"about": "In Å, with z along the outward normal. The atoms with lines are numbered, and the rest of the species and the slab's nearest atoms follow.", "cell_ang": [[12.048, 0.0, 0.0], [-0.184, 12.041, 0.0], [0.0, 0.0, 25.0]], "atoms": ["Si1 0.00 0.00 0.00", "O2 -0.64 -1.27 -0.79", "C3 0.24 1.35 -1.24", "C4 2.08 0.29 1.66", "C5 0.86 3.38 -3.07", "C 0.50 1.05 -2.58", "C 0.82 2.05 -3.49", "C 0.58 3.70 -1.75", "C 0.28 2.69 -0.84", "H 0.47 0.02 -2.91", "H 1.03 1.81 -4.52", "H 1.10 4.16 -3.78", "H 0.61 4.74 -1.43", "H 0.08 2.95 0.20", "C -2.23 1.04 1.09", "O -0.92 0.52 1.25", "H -2.31 1.67 0.20", "H -2.95 0.22 1.00", "H -2.48 1.64 1.96", "C -0.84 -2.53 -0.16", "H -1.72 -3.00 -0.60", "H -1.01 -2.41 0.92", "H 0.03 -3.16 -0.32", "O 1.39 -0.49 0.70", "H 2.35 1.27 1.25", "H 1.47 0.43 2.55", "H 3.00 -0.24 1.93", "H -2.78 -0.77 -2.05", "H 3.26 3.94 -2.25", "O -0.15 -1.84 -4.63", "H 4.02 0.53 -0.61", "H -3.98 0.37 -1.43", "H -2.95 -9.12 -2.07", "O 3.09 -0.80 -2.96", "O -0.99 -6.30 -4.10", "H 3.03 1.75 -1.40", "O -0.67 -3.93 -3.02", "O -1.16 0.48 -5.68", "O 1.19 -6.48 -6.29", "H -3.70 -8.17 -0.77", "H -4.14 -1.35 -1.10", "H -2.06 -7.80 -1.31", "O -1.49 3.13 -5.23", "O 3.93 1.26 -4.34", "C -3.05 -8.12 -1.65", "O 1.62 -2.85 -2.93", "C -3.84 -0.62 -1.85", "C 4.01 1.28 -1.41", "H 3.64 5.66 -2.21", "O -2.85 -5.48 -2.48", "Si -1.86 1.87 -6.21"]}, "run_times": ["the ground state of a slab in VASP, in PBEsol and then r²SCAN and then HSE06, with its answer to a field (140 atoms): 1,536 s on 16 vCPUs (AMD EPYC).", "a core hole of a slab in VASP, in PBEsol and then r²SCAN and then HSE06, 5 runs (140 atoms): 642 to 994 s each on 16 vCPUs (AMD EPYC, Intel Xeon)."]}